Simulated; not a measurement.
{"formula": "SiO2", "space_group": "I4/mcm", "property": "Bader charges", "method": {"name": "r²SCAN, with Bader's analysis of the density", "program": "our DFT code", "known_error": "In our tests on over 100 crystals, our DFT code's and VASP's mean charges of an element differed by 0.01 e in the median, and by about 0.3 e at most, in perchlorates, where our DFT code's match a calculation with all the electrons."}, "notes": ["A Bader charge is not an oxidation state: in a salt it's usually smaller, and in an alloy it also counts how the atoms share the space.", "Our own script averages the atoms' charges, and gives any maximum of the density on a bond between two like atoms of a non-metal or metalloid to those atoms.", "The remaining notes are on the crystal's structure and ground state.", "The gap in r²SCAN is typically 20 to 30% too narrow, by our tests."], "caution": "The crystal's structure or ground state is in some doubt; see the notes after the results.", "values": {"mean_charges_e": {"Si": 3.38, "O": -1.69}, "mean_basin_volumes_Å3": {"Si": 2.7, "O": 18.6}}, "structure": {"cell": {"a": 10.121, "c": 8.546}, "sites": [["Si", "16l", 0.1448, 0.6448, 0.1875], ["O", "8e", 0.25, 0.25, 0.25], ["O", "8h", 0.1442, 0.6442, 0], ["O", "16j", 0.3149, 0, 0.25]], "relaxed_in": "r²SCAN", "starting_structure": "a calculated one from the Open Quantum Materials Database"}, "ground_state": {"method": "r²SCAN", "program": "our DFT code", "energy_above_hull_meV_per_atom": 23, "magnetic_order": "none"}, "notes_on_the_results": {"notes": ["The basins leave out 27% of the cell, where the density is under 0.001 electrons per bohr³.", "The remaining notes are on the crystal's structure and ground state.", "The crystal lies 23 meV per atom above another structure of this formula, a measured one (COD 9005017) in space group P3_221."]}, "run_times": {"this_property": ["Our DFT code, r²SCAN single point with Bader charges (24 atoms, 5×5×5 k-mesh): 32 s on 4 vCPUs (Intel Xeon)."]}}